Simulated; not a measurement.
{"material": "CaZr₀.₂₅Ti₀.₇₅O₃/Ba₀.₅Pb₀.₅GeO₃ on Ba₀.₅Pb₀.₅GeO₃(001)", "family": "junctions of perovskite oxides", "design": {"substrate": "Ba0.5Pb0.5GeO3", "face": "001", "first": "CaZr0.25Ti0.75O3", "second": "Ba0.5Pb0.5GeO3"}, "method": "PAW at 520 eV. Each layer is relaxed in r²SCAN as a strained bulk crystal. Its band edges are those of a dielectric-dependent hybrid, which is PBE0 with its share of exact exchange set once to the inverse of the layer's electronic permittivity in r²SCAN. r²SCAN adds the shifts from a finer k-mesh and from spin–orbit coupling. The potentials at the atoms of an r²SCAN superlattice line up the two layers, whose middles are held while the interfaces relax, and the barriers are the mean of its two interfaces'.", "check_against_measurements": {"summary": "The barrier for holes was compared with five measured junctions (Schafranek et al., 2011; Treske et al., 2015; Baniecki et al., 2017; Kim et al., 2019; Hoffmann et al., 2026), which are too few for a verdict. Two of the five are photoemission values that their authors think 0.3 and 0.4 eV too small, and two more junctions were left out since laboratories disagree. Its mean error was 0.58 eV in a value, more than the measured values' mean size of 0.34 eV, and 0.43 eV in a change between two junctions, which beats predicting no change (0.73 eV) only through one of the five. Two barriers calculated as 1.1 eV were measured as 0.16 and 0.30 eV, and one calculated as −0.54 eV as 0.15 eV. HSE06, which hadn't been chosen beforehand, did better on the same five, with 0.37 eV in a value and 0.16 eV in a change. The barrier for electrons did worse than predicting no change, with a mean error of 1.2 eV on six junctions, whose values were derived from valence offsets and gaps, or from tunnelling fits that their authors call underestimates (Kim et al., 2017 and 2019; Cho et al., 2021). Alloys and the gaps are unchecked.", "properties": {"barrier for holes": {"bar": "missed, with too few cases, an error in a change of 0.43 eV, against a bar of 0.35 and 0.73 for predicting no change, and an error in a value of 0.58 eV, against a bar of 0.17", "least_change_taken_as_resolved": "0.75 eV"}}, "failed": {"barrier for electrons": "an error in a change of 0.83 eV, against a bar of 0.13 and 0.27 for predicting no change"}}, "no_result": "A layer has next to no gap in r²SCAN, so it has no permittivity to set the hybrid by.", "run_times": ["r²SCAN relaxation of a strained layer in the DFT code, 2 runs (20 atoms): 67 to 79 s each on 16 vCPUs (Intel Xeon).", "r²SCAN bands and permittivity of a strained layer in the DFT code (20 atoms): 119 s on 16 vCPUs (Intel Xeon).", "r²SCAN relaxation of a strained layer in the DFT code, 2 runs (20 atoms): 50 to 56 s each on 16 vCPUs (AMD EPYC).", "r²SCAN bands and permittivity of a strained layer in the DFT code, with no result: 12 s on 16 vCPUs (AMD EPYC).", "r²SCAN relaxation of the superlattice (120 atoms): 557 s on 16 vCPUs (Intel Xeon)."]}